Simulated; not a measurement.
{"material": "Tl(0001) on Na₂O(111) (antifluorite structure)", "family": "metal films on oxides and halides", "design": {"metal": "Tl(0001)", "substrate": "Na2O(111)"}, "interface": "Tl(0001) on Na₂O(111) (antifluorite structure)", "metal_structure": "hcp", "model": "A clean film on a clean face, at 0 K. It is strained to a common cell with at least six of its atoms to a layer, and never to a smaller one or a multiple of that, even where the two lattices match, so it usually meets the face at many different sites. The work of adhesion is the work to part them, or twice the metal's surface energy if that is less. The contact angle follows from it by the Young–Dupré equation.", "method": "r²SCAN+rVV10 with PAW at 450 eV, in the DFT code. The learned potential PET-MAD searched for the face's reconstruction and the film's placing, and DFT relaxed the lowest that it found, with the ceramic's lower half held and the film's outer layers rigid. There is no dipole correction. Each material's crystal and surface energy, and an insulator's band edges, were calculated once beforehand, and aren't among this design's timed runs.", "check_against_measurements": {"summary": "The work of adhesion was compared with published wetting, mostly read at second hand (Harding 1970, Ogino 1973, Li 1992, Gladkikh 2015, and others). Nearly all is of liquid drops, whose works were divided by 0.78, the median ratio of the liquids' measured tensions to the calculated surface energies. On 46 pairs, changes were 0.73 J/m² off, against 0.84 for predicting none, but changes of substrate alone were no better than predicting none, and Fe, Co and Ni on silica came out about 1 J/m² too low. So the least change is supported only for a change of metal. A single contact angle, fitted to all pairs, does better, at 0.60. Pairs that reacted in the laboratory were left out, though some are allowed here, such as Ti on MgO. The angle was not scored, and the height and the barrier are unchecked. Three pairs that were found later, on Y₂O₃ and BaTiO₃, were missed by 0.4 to 0.6 J/m², and leave those figures nearly as they are. Only 16 of the listed crystals were compared, so the rest are unchecked, as are films of Sb, Bi and compounds.", "properties": {"work of adhesion": {"bar": "missed, with an error in a change of 0.73 J/m² where at most 0.45 was allowed, and 73% of signs right where 80% were needed", "least_change_taken_as_resolved": "0.8 J/m²"}}, "failed": {"a work of adhesion's change between two substrates": "an error in a change of 0.68 J/m², against a bar of 0.45 and 0.60 for predicting no change"}}, "work_of_adhesion_J_per_m2": 0.43, "work_to_part_J_per_m2": 0.43, "work_to_part_before_sides_relax_J_per_m2": 0.63, "work_to_part_by_PET_MAD_J_per_m2": 0.31, "contact_angle_degrees": 95, "metal_surface_energy_J_per_m2": 0.47, "ceramic_surface_energy_mean_of_both_faces_J_per_m2": 0.49, "first_layer_above_highest_ceramic_atom_angstrom": 2.71, "first_layer_to_nearest_ceramic_atom": {"Tl–Na": {"least_angstrom": 2.95, "mean_angstrom": 3.26}, "Tl–O": {"least_angstrom": 2.49, "mean_angstrom": 3.86}}, "in_the_top_angstrom_of_a_cell_of_the_bare_face": "1 Na and 1 O", "area_angstrom2": 91.0, "film_principal_strains": [-0.0209, -0.0209], "angle_as_laid_between_film_shortest_in_plane_bond_and_face_shortest_repeat_degrees": 19.1, "k_mesh": [3, 3, 1], "electron_barrier_with_HSE06_edges_eV": 1.61, "ceramic_HSE06_gap_on_its_mesh_eV": 3.55, "barrier_range_over_the_middle_atoms_eV": 0.65, "barrier_definition": "The bulk's HSE06 conduction edge, lined up on the electrostatic potential at the slab's middle atoms, less the slab's r²SCAN+rVV10 Fermi level. The range is the span of those atoms' line-ups. That span is between single sites of a thin, relaxed slab, and isn't the mean's error. In 173 test designs the innermost atoms alone moved the mean by at most about 0.25 eV.", "bulk_HSE06_and_r2SCAN_edges_seconds_on_16_CPUs": 11, "crystals": ["Na₂O is indexed in Fm-3m, with a = 5.478 Å, as DFT relaxed it. It started from the Crystallography Open Database's entry 1010876, which PET-MAD relaxed first."], "structure_relaxed_by_PET_MAD": {"cell_angstrom": [[-9.684, 3.354, 0.0], [-7.747, -6.709, 0.0], [0.0, 0.0, 30.347]], "elements": ["Na", "Na", "Na", "Na", "Na", "Na", "Na", "O", "O", "O", "O", "O", "O", "O", "Na", "Na", "Na", "Na", "Na", "Na", "Na", "Na", "Na", "Na", "Na", "Na", "Na", "Na", "O", "O", "O", "O", "O", "O", "O", "Na", "Na", "Na", "Na", "Na", "Na", "Na", "Na", "Na", "Na", "Na", "Na", "Na", "Na", "O", "O", "O", "O", "O", "O", "O", "Na", "Na", "Na", "Na", "Na", "Na", "Na", "Tl", "Tl", "Tl", "Tl", "Tl", "Tl", "Tl", "Tl", "Tl", "Tl", "Tl", "Tl", "Tl", "Tl", "Tl", "Tl", "Tl", "Tl", "Tl", "Tl", "Tl", "Tl", "Tl", "Tl", "Tl", "Tl", "Tl", "Tl", "Tl", "Tl", "Tl", "Tl", "Tl", "Tl", "Tl", "Tl"], "positions_angstrom": [[-9.685, -1.12, 5.5], [-7.748, 2.235, 5.5], [-5.812, -1.12, 5.5], [-11.622, -4.474, 5.5], [-1.938, -1.12, 5.5], [-7.748, -4.474, 5.5], [-13.558, -1.12, 5.5], [-11.622, -2.238, 6.307], [-9.685, 1.116, 6.307], [-7.748, -2.238, 6.307], [-5.812, 1.116, 6.307], [-3.875, -2.238, 6.307], [-9.685, -5.592, 6.307], [-15.495, -2.238, 6.307], [-13.558, -3.356, 7.095], [-11.622, -0.002, 7.095], [-9.685, -3.356, 7.095], [-7.748, -0.002, 7.095], [-5.812, -3.356, 7.095], [-3.875, -0.002, 7.095], [-9.685, 3.353, 7.095], [-11.62, -2.237, 8.681], [-9.684, 1.118, 8.681], [-7.747, -2.237, 8.681], [-5.81, 1.118, 8.681], [-3.874, -2.237, 8.681], [-9.684, -5.591, 8.681], [-15.494, -2.237, 8.681], [-13.557, -3.354, 9.472], [-11.62, -0.0, 9.472], [-9.684, -3.354, 9.472], [-7.747, -0.0, 9.472], [-5.81, -3.354, 9.472], [-3.873, -0.0, 9.472], [0.0, 0.0, 9.472], [-9.694, -1.124, 10.232], [-7.729, 2.24, 10.26], [-5.807, -1.127, 10.255], [-11.638, -4.461, 10.266], [-1.955, -1.114, 10.246], [-7.724, -4.482, 10.243], [-13.55, -1.132, 10.276], [-13.584, -3.368, 12.031], [-11.587, 0.057, 11.882], [-9.599, -3.376, 11.835], [-7.79, -0.03, 11.783], [-5.82, -3.354, 11.903], [-3.889, 0.027, 11.885], [-0.014, -0.038, 11.788], [-9.649, -1.117, 12.548], [-7.778, 2.229, 12.6], [-5.826, -1.132, 12.575], [-11.638, -4.48, 12.868], [-1.945, -1.103, 12.584], [-7.746, -4.494, 12.577], [-13.522, -1.128, 12.89], [-11.391, -2.189, 13.395], [-9.652, 1.127, 13.515], [-7.738, -2.232, 13.508], [-6.059, 0.946, 13.49], [-3.88, -2.084, 13.498], [-9.558, -5.668, 13.495], [-15.686, -2.293, 13.523], [-16.127, -0.158, 16.47], [-13.664, 2.377, 16.537], [-18.445, -2.515, 16.6], [-13.31, -1.221, 15.406], [-10.716, 0.739, 16.551], [-15.304, -3.824, 16.357], [-19.36, 0.909, 16.383], [-16.916, 3.072, 16.455], [-21.593, -1.168, 15.398], [-18.171, -0.525, 19.32], [-15.588, 1.662, 19.316], [-20.676, -2.723, 19.278], [-14.997, -1.756, 19.2], [-12.482, 0.501, 19.28], [-17.472, -4.028, 19.326], [-21.48, 0.596, 18.959], [-18.827, 2.767, 19.3], [-23.86, -1.744, 19.231], [-16.206, -0.21, 22.089], [-13.624, 2.027, 22.089], [-18.788, -2.446, 22.089], [-12.978, -1.328, 22.089], [-10.396, 0.908, 22.089], [-15.56, -3.564, 22.089], [-19.434, 0.908, 22.089], [-16.852, 3.145, 22.089], [-22.016, -1.328, 22.089], [-18.143, -0.582, 24.847], [-15.56, 1.654, 24.847], [-20.725, -2.819, 24.847], [-14.915, -1.701, 24.847], [-12.332, 0.536, 24.847], [-17.497, -3.937, 24.847], [-21.37, 0.536, 24.847], [-18.788, 2.772, 24.847], [-23.953, -1.701, 24.847]]}, "structure_relaxed_by_DFT": {"cell_angstrom": [[-9.684, 3.354, 0.0], [-7.747, -6.709, 0.0], [0.0, 0.0, 30.347]], "elements": ["Na", "Na", "Na", "Na", "Na", "Na", "Na", "O", "O", "O", "O", "O", "O", "O", "Na", "Na", "Na", "Na", "Na", "Na", "Na", "Na", "Na", "Na", "Na", "Na", "Na", "Na", "O", "O", "O", "O", "O", "O", "O", "Na", "Na", "Na", "Na", "Na", "Na", "Na", "Na", "Na", "Na", "Na", "Na", "Na", "Na", "O", "O", "O", "O", "O", "O", "O", "Na", "Na", "Na", "Na", "Na", "Na", "Na", "Tl", "Tl", "Tl", "Tl", "Tl", "Tl", "Tl", "Tl", "Tl", "Tl", "Tl", "Tl", "Tl", "Tl", "Tl", "Tl", "Tl", "Tl", "Tl", "Tl", "Tl", "Tl", "Tl", "Tl", "Tl", "Tl", "Tl", "Tl", "Tl", "Tl", "Tl", "Tl", "Tl", "Tl", "Tl", "Tl"], "positions_angstrom": [[-9.685, -1.12, 5.5], [-7.748, 2.235, 5.5], [-5.812, -1.12, 5.5], [-11.622, -4.474, 5.5], [-1.938, -1.12, 5.5], [-7.748, -4.474, 5.5], [-13.558, -1.12, 5.5], [-11.622, -2.238, 6.307], [-9.685, 1.116, 6.307], [-7.748, -2.238, 6.307], [-5.812, 1.116, 6.307], [-3.875, -2.238, 6.307], [-9.685, -5.592, 6.307], [-15.495, -2.238, 6.307], [-13.558, -3.356, 7.095], [-11.622, -0.002, 7.095], [-9.685, -3.356, 7.095], [-7.748, -0.002, 7.095], [-5.812, -3.356, 7.095], [-3.875, -0.002, 7.095], [-9.685, 3.353, 7.095], [-11.62, -2.237, 8.681], [-9.684, 1.118, 8.681], [-7.747, -2.237, 8.681], [-5.81, 1.118, 8.681], [-3.874, -2.237, 8.681], [-9.684, -5.591, 8.681], [-15.494, -2.237, 8.681], [-13.557, -3.354, 9.472], [-11.62, 0.0, 9.472], [-9.684, -3.354, 9.472], [-7.747, 0.0, 9.472], [-5.81, -3.354, 9.472], [-3.873, 0.0, 9.472], [0.0, 0.0, 9.472], [-9.693, -1.119, 10.232], [-7.725, 2.242, 10.261], [-5.805, -1.132, 10.258], [-11.636, -4.457, 10.256], [-1.954, -1.11, 10.244], [-7.722, -4.476, 10.246], [-13.554, -1.131, 10.266], [-13.574, -3.362, 12.059], [-11.594, 0.061, 11.885], [-9.602, -3.373, 11.85], [-7.784, -0.024, 11.784], [-5.803, -3.36, 11.932], [-3.888, 0.045, 11.891], [-0.009, -0.04, 11.79], [-9.645, -1.11, 12.553], [-7.776, 2.226, 12.607], [-5.82, -1.123, 12.585], [-11.62, -4.467, 12.904], [-1.941, -1.094, 12.585], [-7.737, -4.493, 12.586], [-13.516, -1.114, 12.928], [-11.376, -2.163, 13.45], [-9.654, 1.127, 13.529], [-7.731, -2.221, 13.519], [-6.076, 0.944, 13.531], [-3.871, -2.045, 13.532], [-9.541, -5.666, 13.519], [-15.708, -2.317, 13.566], [-16.158, -0.145, 16.501], [-13.727, 2.416, 16.612], [-18.451, -2.56, 16.649], [-13.352, -1.186, 15.412], [-10.757, 0.697, 16.586], [-15.242, -3.766, 16.48], [-19.318, 0.895, 16.394], [-16.954, 3.113, 16.469], [-21.56, -1.156, 15.398], [-18.181, -0.543, 19.297], [-15.587, 1.649, 19.303], [-20.661, -2.708, 19.281], [-14.976, -1.753, 19.204], [-12.47, 0.502, 19.276], [-17.439, -4.052, 19.308], [-21.513, 0.604, 18.827], [-18.824, 2.746, 19.287], [-23.828, -1.764, 19.236], [-16.212, -0.21, 22.008], [-13.63, 2.027, 22.008], [-18.795, -2.446, 22.008], [-12.984, -1.328, 22.008], [-10.402, 0.909, 22.008], [-15.567, -3.564, 22.008], [-19.44, 0.909, 22.008], [-16.858, 3.145, 22.008], [-22.022, -1.328, 22.008], [-18.149, -0.582, 24.767], [-15.567, 1.654, 24.767], [-20.731, -2.818, 24.767], [-14.921, -1.7, 24.767], [-12.339, 0.536, 24.767], [-17.504, -3.937, 24.767], [-21.377, 0.536, 24.767], [-18.795, 2.772, 24.767], [-23.959, -1.7, 24.767]]}, "run_times": ["search of a film's placings with PET-MAD (99 atoms): 99 s on 16 vCPUs (AMD EPYC).", "r²SCAN+rVV10 relaxation of a slab, 5 runs (36 to 99 atoms): 21 to 629 s each on 16 vCPUs (AMD EPYC, Intel Xeon).", "r²SCAN+rVV10 levels of a slab (99 atoms): 47 s on 16 vCPUs (AMD EPYC)."]}